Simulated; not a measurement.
{"formula": "Ba2YMoO6", "space_group": "P-1", "property": "vacancy", "of": {"defect": "Y vacancy", "charge": 0}, "method": {"name": "r²SCAN+U (U = 2.7 eV on Mo) supercell, relaxed in a fixed cell", "program": "dft", "known_error": ""}, "notes": ["Only the neutral defect was calculated, though in a crystal with a gap a charged one may cost less.", "The remaining notes are on the crystal's structure and ground state.", "The crystal's structure is within 0.1 Å of space group C2/m.", "The gap in r²SCAN+U may be too narrow, but a U on Mo or W can also open a gap in a crystal that is really a metal.", "r²SCAN+U can choose the wrong magnetic order, or give one to a crystal that really has none.", "A U can give moments to a compound with one d electron that really has none, as it does the metal SrVO₃, and VO₂, whose ions really pair.", "With a U, an order of the d orbitals can distort a crystal far more than it really does."], "caution": "Some of these results are doubtful; see the notes after them.", "structure": {"cell": {"a": 5.915, "b": 5.927, "c": 5.932, "alpha": 119.29, "beta": 119.25, "gamma": 91.13}, "sites": [["Ba", "2i", 0.249, 0.7485, 0.4977], ["Y", "1a", 0, 0, 0], ["Mo", "1e", 0.5, 0.5, 0], ["O", "2i", 0.2407, 0.7157, 0.9993], ["O", "2i", 0.2648, 0.2647, 0.5247], ["O", "2i", 0.2897, 0.2469, 0.9955]], "relaxed_in": "r²SCAN+U (U = 2.7 eV on Mo)", "starting_structure": "a calculated one from the Materials Cloud three-dimensional crystals database, as copied in the data set Massive Atomic Diversity"}, "values": {"formation_energy_with_its_atom_put_in_its_element_eV": null, "element_as": null, "change_of_net_moment_muB": null}, "ground_state": {"method": "r²SCAN+U", "program": "dft", "energy_above_hull_meV_per_atom": 0, "magnetic_order": "antiferromagnetic"}, "notes_on_the_results": {"notes": ["Those differ slightly, which adds to the error of any difference between the runs, and can by itself fail a check.", "Its energy isn't settled. With the atom put back, the supercell doesn't return to the crystal's state, but stays 0.23 eV above it. In a supercell of 80 atoms that repeats every 10.4 Å, the calculation gave 6.53 eV for the vacancy on Y, against hcp Y (space group P6_3/mmc, ferromagnetic in r²SCAN, unlike the real metal; the moments lower that metal by about 40 meV per Y atom). Relaxed again without the vacancy, the supercell stays 0.23 eV above the undistorted crystal, so the vacancy is set against the undistorted one, with only 0.05 eV taken off for that. The cell's net moment changed by 1.00 μB. A lone vacancy's energy in this crystal may be very different, so nothing here counts as a value. A learned potential (PET-OMat) gave DFT its first guess. Four further starting structures for DFT, on one of the sites, had a new bond between two of the vacancy's anions, or one anion moved into the empty site. Those gave no clearly lower form.", "The remaining notes are on the crystal's structure and ground state.", "The crystal's relaxation began in space group Fm-3m with 10 atoms in the primitive cell, and didn't keep that symmetry.", "Against the structure on which the magnetic orders were first compared, the lowest one's relaxation strains the crystal by up to 1.5% and shifts atoms by up to 0.20 Å."]}, "run_times": {"this_property": ["The learned potential PET-OMat, relaxations of a supercell with a vacancy (79 atoms, 2 defect positions): 51 s on 16 vCPUs (Intel Xeon).", "r²SCAN+U relaxation in a fixed cell, 19 runs (79 atoms, 8 k-points, spin-polarised): from 2.6 min (8 steps) to 33 min (22 steps) on 16 vCPUs (Intel Xeon), summing to 4.6 h.", "r²SCAN+U single point, 11 runs (spin-polarised): from 39 s (40 atoms, 16 k-points) to 10 min (79 atoms, 48 k-points) on 16 vCPUs (Intel Xeon), summing to 75 min.", "r²SCAN+U relaxation in a fixed cell, with its SCF unconverged, 3 runs (8 k-points, spin-polarised): from 18 min (79 atoms) to 27 min (80 atoms) on 16 vCPUs (Intel Xeon), summing to 65 min.", "r²SCAN+U relaxation in a fixed cell, 2 runs (8 k-points, spin-polarised): 2.0 h (80 atoms, 14 steps) and 2.6 h (79 atoms, 17 steps) on 32 vCPUs (Intel Xeon).", "Together these used 259 vCPU-hours.", "Its runs, timed or not, include those on the perfect crystal, but not any shared ones behind its element's energy."]}}